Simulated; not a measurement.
{"formula": "Au5Zn3", "space_group": "P4/mmm", "property": "plasma frequency and Fermi velocity", "method": {"name": "r²SCAN", "program": "The DFT code and BoltzTraP2 26.3.1", "known_error": "In our tests on 28 metals, its plasma frequencies missed the measured ones by 13% in the median and were mostly too high, most of all in the magnets Fe and FeSn, at 1.7 and 2.6 times the measured."}, "notes": ["BoltzTraP2 interpolated the bands from 396 irreducible k-points. The sums over the Fermi surface are at 300 K, without spin–orbit coupling. The plasma frequency is Drude's, unscreened. All electrons are taken to have one mean free path λ, which isn't calculated. Correlations that make electrons heavier are left out."], "values": {"plasma_frequency_eV": 7.78, "rms_fermi_velocity_1e5_m_per_s": 12.6, "resistivity_times_mean_free_path_1e-16_ohm_m2": 10.6, "lowest_plasma_frequency_eV": 6.69, "highest_plasma_frequency_eV": 8.27, "resistivity_times_mean_free_path_along_best_axis_1e-16_ohm_m2": 9.42, "resistivity_times_mean_free_path_along_worst_axis_1e-16_ohm_m2": 14.1}, "structure": {"cell": {"a": 3.234, "c": 12.318}, "sites": [["Au", "1a", 0, 0, 0], ["Au", "2g", 0, 0, 0.2363], ["Au", "2h", 0.5, 0.5, 0.383], ["Zn", "1b", 0, 0, 0.5], ["Zn", "2h", 0.5, 0.5, 0.1241]], "relaxed_in": "r²SCAN", "starting_structure": "a calculated one from the Open Quantum Materials Database"}, "ground_state": {"method": "r²SCAN", "program": "dft", "energy_above_hull_meV_per_atom": 8, "magnetic_order": "none"}, "notes_on_the_results": {"notes": ["The plasma frequency is 8.27 eV in the ab plane and 6.69 along c, with a root mean square of 7.78. On their own k-mesh, these sums have 0.24 states per eV and atom at the Fermi level.", "The resistivity times λ is 9.42 × 10⁻¹⁶ Ω m² in the ab plane and 14.1 along c, with a harmonic mean of 10.6.", "The remaining notes are on the crystal's structure and ground state.", "The crystal lies 8 meV per atom above another structure of this formula, one from the Materials Project in space group Ibam."]}, "run_times": {"this_property": ["r²SCAN single point with band energies, 2 runs (8 atoms, 324 k-points): 13 s (bands at 164 k-points) and 15 s (bands at 72 k-points) on 4 vCPUs (AMD EPYC).", "r²SCAN single point with band energies, 3 runs (8 atoms, 324 k-points): from 9 s (bands at 396 k-points) to 12 s (bands at 320 k-points) on 16 vCPUs (AMD EPYC), summing to 33 s.", "BoltzTraP2, band interpolation and Boltzmann transport, 3 runs (8 atoms, 6 bands): from 11 s (72 irreducible k-points) to 18 s (396 irreducible k-points) on 4 vCPUs (AMD EPYC), summing to 47 s.", "Together these used 14 vCPU-minutes."]}}